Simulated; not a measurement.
{"formula": "YAuO3", "space_group": "P2_1/m", "property": "infrared spectrum", "method": {"name": "r²SCAN, from the harmonic vibrations at Γ and the Born charges", "program": "dft", "known_error": "In our tests of r²SCAN on 200 measured infrared and Raman lines of 41 crystals, half of the frequencies were within 1.6% and nine in ten within 7%, soft ones worst, but no intensity was compared with a measurement."}, "notes": ["By symmetry, the optical modes are 7Ag + 5Bg, seen in Raman spectra alone; and 7Au + 8Bu, seen in infrared spectra alone.", "Only a few kinds of bond are examined in naming a mode's motion, so it may also stretch others.", "The lines are at their harmonic, transverse frequencies. Stability away from Γ wasn't calculated. Intensities are areas, averaged over directions and for a mole of the formula as it's written. A relative one has the largest as 100, and is null where symmetry forbids the line. Brackets give the direction of the field that is absorbed. Only the main shares of the kinetic energy are given.", "The values leave out spin–orbit coupling.", "The remaining notes are on the crystal's structure and ground state.", "In our tests on compounds of Rh, Ir, Pd, Pt or Au with oxygen or a halogen, the gap in r²SCAN was typically 30 to 50% narrower than HSE06's, which may itself be too wide."], "caution": "Some of these results are doubtful; see the notes after them.", "values": {"infrared_active_lines": 15, "strongest_line_cm-1": 546, "its_intensity_km_per_mol": 610, "total_intensity_km_per_mol": 3142, "highest_polar_longitudinal_frequency_cm-1": 710, "lines": [{"frequency_cm-1": 105, "symmetry": "Au (∥ b)", "relative_intensity": 0, "raman_active": false, "kinetic_energy": "Au 93%"}, {"frequency_cm-1": 114, "symmetry": "Bu (⊥ b)", "relative_intensity": 9, "raman_active": false, "kinetic_energy": "Y 63%, Au 33%"}, {"frequency_cm-1": 122, "symmetry": "Au (∥ b)", "relative_intensity": 5, "raman_active": false, "kinetic_energy": "Au 64%, Y 22%"}, {"frequency_cm-1": 129, "symmetry": "Ag", "relative_intensity": null, "raman_active": true, "kinetic_energy": "Y 96%"}, {"frequency_cm-1": 164, "symmetry": "Au (∥ b)", "relative_intensity": 2, "raman_active": false, "kinetic_energy": "Au 56%, Y 38%"}, {"frequency_cm-1": 170, "symmetry": "Ag", "relative_intensity": null, "raman_active": true, "kinetic_energy": "Y 93%"}, {"frequency_cm-1": 184, "symmetry": "Bu (⊥ b)", "relative_intensity": 2, "raman_active": false, "kinetic_energy": "Au 93%"}, {"frequency_cm-1": 225, "symmetry": "Bu (⊥ b)", "relative_intensity": 28, "raman_active": false, "kinetic_energy": "Y 69%, Au 27%"}, {"frequency_cm-1": 274, "symmetry": "Bg", "relative_intensity": null, "raman_active": true, "kinetic_energy": "Y 95%"}, {"frequency_cm-1": 275, "symmetry": "Au (∥ b)", "relative_intensity": 7, "raman_active": false, "kinetic_energy": "O 94%"}, {"frequency_cm-1": 280, "symmetry": "Ag", "relative_intensity": null, "raman_active": true, "kinetic_energy": "O 95%"}, {"frequency_cm-1": 285, "symmetry": "Bg", "relative_intensity": null, "raman_active": true, "kinetic_energy": "O 97%"}, {"frequency_cm-1": 328, "symmetry": "Ag", "relative_intensity": null, "raman_active": true, "kinetic_energy": "O 96%"}, {"frequency_cm-1": 330, "symmetry": "Bu (⊥ b)", "relative_intensity": 74, "raman_active": false, "kinetic_energy": "O 87%"}, {"frequency_cm-1": 364, "symmetry": "Bu (⊥ b)", "relative_intensity": 7, "raman_active": false, "kinetic_energy": "O 94%"}, {"frequency_cm-1": 381, "symmetry": "Bg", "relative_intensity": null, "raman_active": true, "kinetic_energy": "O 99%"}, {"frequency_cm-1": 393, "symmetry": "Au (∥ b)", "relative_intensity": 95, "raman_active": false, "kinetic_energy": "O 85%"}, {"frequency_cm-1": 438, "symmetry": "Ag", "relative_intensity": null, "raman_active": true, "kinetic_energy": "O 100%"}, {"frequency_cm-1": 492, "symmetry": "Bu (⊥ b)", "relative_intensity": 40, "raman_active": false, "kinetic_energy": "O 96%"}, {"frequency_cm-1": 501, "symmetry": "Ag", "relative_intensity": null, "raman_active": true, "kinetic_energy": "O 99%"}, {"frequency_cm-1": 546, "symmetry": "Bu (⊥ b)", "relative_intensity": 100, "raman_active": false, "kinetic_energy": "O 86%", "motion": "stretches Au–O"}, {"frequency_cm-1": 546, "symmetry": "Au (∥ b)", "relative_intensity": 23, "raman_active": false, "kinetic_energy": "O 87%", "motion": "stretches Au–O"}, {"frequency_cm-1": 594, "symmetry": "Bg", "relative_intensity": null, "raman_active": true, "kinetic_energy": "O 100%", "motion": "stretches Au–O"}, {"frequency_cm-1": 598, "symmetry": "Au (∥ b)", "relative_intensity": 52, "raman_active": false, "kinetic_energy": "O 94%", "motion": "stretches Au–O"}, {"frequency_cm-1": 627, "symmetry": "Bu (⊥ b)", "relative_intensity": 69, "raman_active": false, "kinetic_energy": "O 95%", "motion": "stretches Au–O"}, {"frequency_cm-1": 627, "symmetry": "Bg", "relative_intensity": null, "raman_active": true, "kinetic_energy": "O 99%", "motion": "stretches Au–O"}, {"frequency_cm-1": 653, "symmetry": "Ag", "relative_intensity": null, "raman_active": true, "kinetic_energy": "O 100%", "motion": "stretches Au–O"}]}, "structure": {"cell": {"a": 3.423, "b": 6.778, "c": 5.52, "beta": 91.15}, "sites": [["Y", "2e", 0.2651, 0.25, 0.506], ["Au", "2a", 0, 0, 0], ["O", "2e", 0.8178, 0.25, 0.1636], ["O", "4f", 0.2441, 0.556, 0.3236]], "relaxed_in": "r²SCAN", "starting_structure": "a calculated one from the Alexandria database"}, "ground_state": {"method": "r²SCAN", "program": "dft", "energy_above_hull_meV_per_atom": 6, "magnetic_order": "none"}, "notes_on_the_results": {"notes": ["The second strongest line, at 393 cm⁻¹, is 95% as strong as the strongest, so a small error could make them change places.", "The Born charges, as means over directions and each element's atoms, are 4.06 for Y, 2.03 for Au and −2.03 for O. A line's dipole needn't follow from the mean Born charges, since their principal values run from 0.20 to 3.34 for Au and from −3.04 to −1.05 for O.", "The remaining notes are on the crystal's structure and ground state.", "The crystal lies 6 meV per atom above another structure of this formula, one built by analogy with a form of LaAuO₃, in space group Pbcm."]}, "run_times": {"this_property": ["r²SCAN DFPT Γ-point phonons, permittivity and Born charges with their ground state (10 atoms, 108 k-points, further k-points of its own for the field's response): 61 s on 16 vCPUs (Intel Xeon)."]}}